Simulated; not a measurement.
{"material": "amorphous SiO₂/largely crystalline HfO₂ with an oxide layer of 75% Nb and 25% Lu", "family": "dipole layers between amorphous silica and largely crystalline hafnia", "design": {"dopant": "Lu", "codopant": "Nb", "share": 75}, "added_cations_1e14_per_cm2": {"Lu": 1.81, "Nb": 5.44}, "method": "Learned potentials made this structure. NEP89 quenched the two films, and PET-MAD relaxed them, and then, with every mass set to 25 u, melted the middle of the stack at 5000 K, held it at 3200 K for 4.5 ps, cooled it to 1400 K in 9 ps and then to 100 K, and relaxed it. r²SCAN at 500 eV (PAW, Γ point, dipole correction) then relaxed it for up to 12 steps, towards 0.12 eV/Å. Atoms tagged 0 stayed where the potentials put them, and those tagged 2 moved as one body. The undoped stacks' and crystalline oxides' values were calculated beforehand in the DFT code, with the same PAW files. A threshold shift is the vacuum step of a blank, which is the same stack with a layer of HfO₂, less this stack's.", "check_against_measurements": "This method missed its check: for six elements, differences between mean shifts were 0.32 V off, where 0.25 was allowed and predicting no change gives 0.44. That supports a large change's direction, and not its size. The other quantities are unchecked. No measured shift was compared for Lu. No measured shift was compared for Nb.", "limits": "There is no silicon channel, gate metal or fixed charge, and the layer was put at the interface by hand. The potentials have no explicit long-range electrostatics. PET-MAD's energies favour large dipoles more than r²SCAN's do, so it probably exaggerates differences between layers. The slab's free faces can set its gap. The melt's height is fixed by an assumed volume for each oxide, which the added thickness mostly repeats.", "note": "This is one small glass. Its step scatters from glass to glass by 0.6 to 1.2 V, depending on the layer, so only the mean of many is a prediction. A state's shares are as the DFT code divides it among the atoms, and another division would give other shares.", "zero_of_the_shifts": "The blank only adds HfO₂ to HfO₂, which should shift nothing, yet its vacuum step lies 0.26 ± 0.05 V from that of the stack with no layer, for an unknown cause. So the zero of these shifts is unsure by about that much, and those from the blank were mostly more negative than the measured ones. This layer's mean shift is negative from the blank and positive from the stack with no layer, so the calculation doesn't show which way it moves a threshold.", "threshold_shift_of_all_cells_V": {"mean": -0.07, "standard_error": 0.066, "cells": 128, "mean_from_the_stack_with_no_layer": 0.194}, "r2SCAN": {"vacuum_step_hafnia_less_silica_eV": -2.144, "slab_gap_eV": 2.881, "highest_filled_state_shares": {"O": 0.91, "Si": 0.04, "Hf": 0.0, "Nb": 0.01, "Lu": 0.03}, "lowest_empty_state_shares": {"O": 0.33, "Si": 0.0, "Hf": 0.08, "Nb": 0.6, "Lu": 0.0}, "threshold_shift_V": 0.559, "largest_force_left_eV_per_angstrom": 0.117, "dopants": {"Lu": {"effective_coordination_number": 3.77, "oxygen_bond_angstrom": 2.119, "share_of_its_oxygens_on_Si": 0.62, "share_of_its_oxygens_on_Hf": 0.25}, "Nb": {"effective_coordination_number": 5.22, "oxygen_bond_angstrom": 1.951, "share_of_its_oxygens_on_Si": 0.1, "share_of_its_oxygens_on_Hf": 0.77}}, "Si_O_Si_bridges": 44, "oxygens_on_one_Si": 8, "O_O_bonds": 0}, "structure_from_the_learned_potentials": {"cell_angstrom": [10.5, 10.5, 30.0], "elements": "O O Si O O O O Si O O O Si O O O Si O Si Si O O O O O O O Si O Si Si O O O Si O O Si O Si O Si O O O O Si O O Si O Si O O O O Si O O Si O O Si Si O O Si Si O Si Si O O O Hf O Hf O Hf Hf Hf Hf Hf O O O O O Hf O O O O O O O Hf O Hf O Hf O Hf O O Hf O Hf O Hf O O O Hf O O O O Hf O O O O O Hf O Hf Hf O O O Hf O Hf O O O O Hf O Hf O O O O O Nb O Nb Nb O Nb Lu O O Lu O O Nb O O O O O O O O O Nb O O", "tags": "01110110011110011111010011011001010100000110011000001100011110110000110111122212122222121112121122212221112212111122212212121121121111112222212111111111111111111111111111", "positions_angstrom": [[8.967, 6.445, 8.474], [7.364, 0.818, 13.206], [1.459, 3.359, 12.182], [4.834, 6.627, 10.216], [9.405, 0.626, 8.361], [8.885, 6.387, 12.683], [9.237, 4.883, 10.576], [9.169, 3.607, 6.606], [5.308, 5.463, 5.647], [8.031, 3.929, 12.691], [7.578, 8.757, 12.831], [7.665, 7.27, 12.114], [4.272, 8.493, 11.99], [7.286, 8.563, 8.238], [1.901, 3.538, 7.887], [0.754, 0.324, 12.154], [8.568, 10.494, 10.915], [2.05, 4.341, 9.272], [9.663, 10.33, 9.754], [2.882, 9.446, 9.986], [4.008, 9.13, 7.727], [3.644, 4.65, 9.359], [6.119, 5.39, 8.079], [0.86, 5.498, 9.148], [3.846, 0.642, 11.737], [6.132, 10.252, 11.075], [3.455, 10.267, 8.723], [1.974, 4.09, 19.049], [3.251, 9.651, 11.557], [6.698, 5.622, 6.528], [3.082, 10.198, 5.565], [0.481, 0.308, 10.548], [2.336, 0.606, 7.899], [7.433, 10.256, 12.036], [7.866, 4.524, 6.18], [1.039, 1.848, 12.539], [9.377, 0.523, 6.734], [7.292, 7.122, 6.172], [1.704, 3.716, 6.285], [3.676, 7.601, 5.432], [1.979, 0.696, 6.304], [1.896, 9.691, 12.42], [6.215, 6.636, 12.426], [3.804, 6.419, 7.611], [4.608, 0.813, 9.245], [3.988, 6.173, 14.59], [5.74, 2.399, 11.282], [8.884, 2.026, 6.281], [8.414, 7.812, 9.149], [9.402, 3.874, 8.191], [4.685, 5.792, 8.803], [0.396, 0.261, 6.156], [1.681, 3.474, 10.58], [0.261, 4.382, 12.64], [2.661, 4.949, 5.722], [9.754, 5.168, 9.096], [0.123, 4.007, 5.923], [10.019, 5.756, 16.051], [3.395, 3.288, 14.446], [3.766, 6.238, 12.942], [7.728, 7.504, 10.544], [7.172, 8.71, 6.604], [9.235, 4.819, 12.199], [4.254, 4.594, 14.898], [8.358, 9.813, 6.235], [4.127, 9.036, 6.111], [3.829, 6.07, 6.029], [2.122, 2.226, 5.728], [4.724, 6.952, 11.826], [5.132, 1.019, 10.792], [5.762, 9.239, 5.938], [9.712, 8.759, 9.345], [0.284, 4.397, 20.907], [8.349, 0.068, 17.045], [3.811, 9.76, 20.849], [3.796, 9.398, 23.034], [0.294, 5.517, 24.514], [2.043, 1.562, 24.137], [4.044, 8.772, 19.003], [7.291, 4.154, 23.044], [5.379, 5.883, 20.387], [2.044, 6.814, 24.142], [9.034, 5.565, 22.562], [7.296, 7.962, 24.568], [9.032, 0.314, 22.55], [0.294, 7.96, 24.564], [3.599, 1.749, 20.405], [0.293, 4.151, 23.039], [7.283, 1.697, 20.782], [1.389, 6.747, 18.22], [2.054, 9.378, 19.063], [5.546, 8.284, 22.753], [0.239, 8.615, 17.007], [2.043, 5.564, 22.558], [8.922, 7.282, 18.949], [0.247, 8.369, 19.068], [7.291, 2.709, 24.566], [7.293, 9.4, 23.034], [9.04, 3.038, 22.75], [9.027, 5.859, 20.469], [9.043, 8.284, 22.75], [0.292, 9.399, 23.035], [7.288, 0.267, 24.508], [0.348, 6.931, 20.596], [5.469, 0.781, 20.527], [0.22, 9.695, 20.831], [9.039, 1.564, 24.136], [5.542, 3.038, 22.752], [1.937, 0.423, 20.407], [5.545, 5.566, 22.56], [2.039, 3.031, 15.269], [2.609, 6.489, 15.473], [1.527, 1.692, 16.613], [3.546, 2.072, 17.236], [3.795, 0.264, 24.507], [2.045, 3.035, 22.747], [0.294, 2.708, 24.559], [8.969, 0.58, 20.49], [5.541, 0.315, 22.548], [3.794, 7.959, 24.564], [7.304, 4.449, 20.836], [2.044, 8.285, 22.75], [7.21, 6.929, 20.653], [5.545, 6.813, 24.146], [8.632, 9.546, 15.353], [7.26, 3.261, 19.179], [5.541, 1.56, 24.137], [7.531, 9.526, 20.894], [3.767, 4.505, 20.894], [0.285, 0.267, 24.507], [3.884, 3.15, 18.963], [5.403, 4.542, 18.922], [2.0, 5.708, 20.354], [8.865, 3.09, 15.086], [3.559, 6.988, 20.155], [0.199, 1.786, 20.783], [7.29, 5.518, 24.524], [9.042, 6.815, 24.146], [3.79, 2.707, 24.566], [3.794, 4.151, 23.041], [2.041, 0.312, 22.554], [10.162, 10.346, 13.263], [3.793, 5.517, 24.516], [1.776, 0.104, 15.389], [6.622, 1.037, 16.652], [7.275, 8.37, 19.236], [2.887, 3.576, 12.922], [0.215, 3.09, 19.336], [9.14, 4.047, 16.49], [0.572, 7.985, 14.676], [4.855, 0.711, 16.153], [6.524, 2.661, 13.176], [8.997, 9.802, 18.852], [4.562, 2.125, 14.611], [6.632, 8.531, 15.097], [5.785, 9.84, 19.227], [1.404, 1.525, 18.715], [0.948, 6.931, 16.279], [5.61, 7.379, 18.862], [7.216, 8.784, 17.288], [8.924, 1.933, 18.849], [9.24, 4.454, 19.006], [5.232, 10.019, 14.845], [10.136, 0.736, 16.443], [5.212, 7.052, 15.105], [7.454, 3.913, 17.259], [4.12, 9.874, 17.281], [0.096, 9.76, 15.019], [0.188, 3.197, 17.287], [5.638, 2.069, 18.948]]}, "structure_after_r2SCAN": {"cell_angstrom": [10.5, 10.5, 30.0], "elements": "O O Si O O O O Si O O O Si O O O Si O Si Si O O O O O O O Si O Si Si O O O Si O O Si O Si O Si O O O O Si O O Si O Si O O O O Si O O Si O O Si Si O O Si Si O Si Si O O O Hf O Hf O Hf Hf Hf Hf Hf O O O O O Hf O O O O O O O Hf O Hf O Hf O Hf O O Hf O Hf O Hf O O O Hf O O O O Hf O O O O O Hf O Hf Hf O O O Hf O Hf O O O O Hf O Hf O O O O O Nb O Nb Nb O Nb Lu O O Lu O O Nb O O O O O O O O O Nb O O", "tags": "01110110011110011111010011011001010100000110011000001100011110110000110111122212122222121112121122212221112212111122212212121121121111112222212111111111111111111111111111", "positions_angstrom": [[8.967, 6.445, 8.474], [7.342, 0.826, 13.212], [1.349, 3.319, 12.124], [4.878, 6.606, 10.236], [9.405, 0.626, 8.361], [8.88, 6.422, 12.65], [9.204, 4.881, 10.557], [9.169, 3.607, 6.606], [5.308, 5.463, 5.647], [7.923, 4.031, 12.64], [7.643, 8.806, 12.71], [7.669, 7.304, 12.06], [4.2, 8.454, 12.004], [7.286, 8.563, 8.238], [1.901, 3.538, 7.887], [0.715, 0.29, 12.124], [8.53, 10.646, 10.868], [2.033, 4.336, 9.268], [9.643, 10.358, 9.751], [2.871, 9.432, 9.975], [4.008, 9.13, 7.727], [3.618, 4.676, 9.386], [6.119, 5.39, 8.079], [0.86, 5.498, 9.148], [3.818, 0.624, 11.726], [6.104, 10.242, 11.082], [3.455, 10.267, 8.723], [1.677, 3.959, 18.783], [3.22, 9.638, 11.544], [6.698, 5.622, 6.528], [3.082, 10.198, 5.565], [0.486, 0.289, 10.52], [2.336, 0.606, 7.899], [7.43, 10.315, 11.998], [7.866, 4.524, 6.18], [0.919, 1.82, 12.54], [9.377, 0.523, 6.734], [7.292, 7.122, 6.172], [1.704, 3.716, 6.285], [3.676, 7.601, 5.432], [1.979, 0.696, 6.304], [1.871, 9.686, 12.415], [6.202, 6.782, 12.538], [3.804, 6.419, 7.611], [4.608, 0.813, 9.245], [3.919, 5.989, 14.55], [5.723, 2.382, 11.334], [8.884, 2.026, 6.281], [8.414, 7.812, 9.149], [9.402, 3.874, 8.191], [4.685, 5.792, 8.803], [0.396, 0.261, 6.156], [1.592, 3.43, 10.531], [0.177, 4.35, 12.626], [2.661, 4.949, 5.722], [9.754, 5.168, 9.096], [0.123, 4.007, 5.923], [9.804, 5.632, 15.837], [3.26, 3.17, 14.333], [3.778, 6.141, 12.906], [7.651, 7.426, 10.489], [7.172, 8.71, 6.604], [9.181, 4.847, 12.164], [4.235, 4.399, 14.787], [8.358, 9.813, 6.235], [4.127, 9.036, 6.111], [3.829, 6.07, 6.029], [2.122, 2.226, 5.728], [4.71, 6.94, 11.83], [5.113, 1.019, 10.802], [5.762, 9.239, 5.938], [9.678, 8.766, 9.436], [-0.01, 4.3, 20.644], [8.124, -0.046, 16.771], [3.526, 9.656, 20.594], [3.488, 9.315, 22.769], [-0.013, 5.434, 24.249], [1.736, 1.479, 23.872], [3.74, 8.638, 18.742], [6.984, 4.071, 22.779], [5.086, 5.779, 20.125], [1.737, 6.731, 23.877], [8.727, 5.481, 22.297], [6.989, 7.879, 24.304], [8.724, 0.23, 22.286], [-0.014, 7.877, 24.3], [3.316, 1.63, 20.165], [-0.014, 4.068, 22.774], [7.001, 1.602, 20.522], [1.184, 6.61, 18.056], [1.762, 9.275, 18.841], [5.239, 8.201, 22.488], [0.074, 8.438, 16.786], [1.735, 5.48, 22.294], [8.643, 7.185, 18.702], [-0.032, 8.256, 18.846], [6.984, 2.626, 24.301], [6.986, 9.317, 22.769], [8.733, 2.955, 22.485], [8.733, 5.766, 20.203], [8.735, 8.201, 22.485], [-0.015, 9.316, 22.77], [6.981, 0.184, 24.243], [0.051, 6.832, 20.363], [5.194, 0.651, 20.259], [-0.087, 9.598, 20.579], [8.732, 1.48, 23.871], [5.234, 2.954, 22.488], [1.657, 0.32, 20.156], [5.238, 5.483, 22.295], [1.888, 3.018, 15.158], [2.489, 6.226, 15.373], [1.302, 1.611, 16.405], [3.292, 1.872, 17.061], [3.488, 0.181, 24.242], [1.738, 2.951, 22.482], [-0.014, 2.624, 24.294], [8.677, 0.482, 20.22], [5.233, 0.231, 22.284], [3.487, 7.876, 24.299], [7.011, 4.353, 20.578], [1.736, 8.201, 22.485], [6.915, 6.83, 20.387], [5.238, 6.73, 23.882], [8.51, 9.327, 15.186], [6.947, 3.159, 18.932], [5.234, 1.477, 23.872], [7.207, 9.45, 20.62], [3.462, 4.396, 20.627], [-0.022, 0.184, 24.242], [3.6, 3.026, 18.728], [5.11, 4.429, 18.672], [1.707, 5.614, 20.055], [8.483, 2.955, 14.915], [3.286, 6.884, 19.943], [-0.106, 1.692, 20.545], [6.983, 5.434, 24.259], [8.735, 6.731, 23.881], [3.483, 2.623, 24.301], [3.486, 4.068, 22.776], [1.733, 0.228, 22.289], [10.076, 10.235, 13.151], [3.486, 5.433, 24.251], [1.621, 0.017, 15.219], [6.361, 0.881, 16.446], [6.968, 8.262, 18.954], [2.791, 3.538, 12.826], [-0.079, 2.985, 19.096], [8.851, 3.955, 16.288], [0.56, 7.823, 14.497], [4.605, 0.488, 15.909], [6.515, 2.687, 13.248], [8.735, 9.7, 18.584], [4.318, 1.922, 14.488], [6.487, 8.325, 14.828], [5.472, 9.72, 18.94], [1.116, 1.419, 18.489], [0.79, 6.744, 16.066], [5.316, 7.256, 18.599], [6.961, 8.652, 17.036], [8.641, 1.842, 18.591], [8.964, 4.362, 18.739], [5.061, 9.806, 14.618], [9.94, 0.589, 16.234], [5.089, 6.86, 15.172], [7.16, 3.862, 17.035], [3.798, 9.652, 17.002], [-0.025, 9.592, 14.888], [-0.109, 3.078, 17.036], [5.35, 1.959, 18.715]]}, "run_times": ["melt and quench of 2 cells with the learned potential PET-MAD, 64 runs (170 atoms): 2,197 to 5,024 s each on 4 vCPUs (AMD EPYC, Intel Xeon).", "r²SCAN relaxation, 128 runs (170 atoms): 110 to 1,292 s each on 16 vCPUs (AMD EPYC, Intel Xeon).", "HSE06 single point, 4 runs (170 atoms): 473 to 808 s each on 16 vCPUs (AMD EPYC, Intel Xeon)."]}